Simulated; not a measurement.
{"formula": "BaAu2As4", "space_group": "Fddd", "property": "spin–orbit splittings at the band edges", "method": {"name": "r²SCAN with spin–orbit coupling", "program": "dft", "known_error": "In our tests on 11 semiconductors with no atom heavier than tellurium, r²SCAN's split-off energies were typically 5% under the measured ones (in Carrier and Wei, arXiv:cond-mat/0403409), while its gaps are usually too narrow, and its spin splittings have had only one test against measurement (Sakano et al., arXiv:1205.3005)."}, "notes": ["The bands, and so the gap, were made self-consistent with spin–orbit coupling, with no atom moved.", "The crystal has an inversion, which with time reversal keeps every level twofold, so no band's spins are split.", "Coordinates of k are in the reciprocal axes of the conventional cell."], "caution": "The crystal's structure or ground state is in some doubt; see the notes after the results.", "values": {"r²SCAN_gap_without_the_coupling_eV": 0.38, "r²SCAN_gap_with_the_coupling_eV": 0.44, "valence_top_at": "near k = (0.5, 0.5, 0.17)", "conduction_bottom_at": "near k = (0, 0.17, 0)", "valence_spin_splitting_meV": 0, "valence_spin_splitting_coefficient_α_eV_Å": 0, "conduction_spin_splitting_meV": 0, "conduction_spin_splitting_coefficient_α_eV_Å": 0}, "structure": {"origin_choice": 2, "cell": {"a": 6.752, "b": 9.233, "c": 22.388}, "sites": [["Ba", "8a", 0.125, 0.125, 0.125], ["Au", "16g", 0.125, 0.125, 0.291], ["As", "32h", 0.0563, 0.0023, 0.5519]], "relaxed_in": "r²SCAN+rVV10", "starting_structure": "a calculated one, made by putting other elements into a structure from the Materials Project or the Crystallography Open Database and relaxing it with the learned potential PET-OMat"}, "ground_state": {"method": "r²SCAN+rVV10", "program": "dft", "energy_above_hull_meV_per_atom": 0, "magnetic_order": "none"}, "notes_on_the_results": {"notes": ["Without the coupling, neither edge is a threefold level that lies clear of the other bands, so no split-off energy is given.", "The remaining notes are on the crystal's structure and ground state.", "In r²SCAN+rVV10, a gap as narrow as this crystal's is often half the real one, or less."]}, "run_times": {"this_property": ["r²SCAN single point, 2 runs (14 atoms): 12 s (24 k-points) and 28 s (135 k-points) on 4 vCPUs (AMD EPYC).", "r²SCAN single point with band energies (14 atoms, 72 k-points, bands at 75 k-points): 33 s on 16 vCPUs (Intel Xeon).", "r²SCAN single point with band energies (14 atoms, 72 k-points, bands at 22 k-points): 44 s on 4 vCPUs (AMD EPYC).", "r²SCAN+SOC single point with band energies (14 atoms, 48 k-points, with a search for the band edges over many further k-points): 36 s on 16 vCPUs (AMD EPYC).", "Together these used 24 vCPU-minutes."]}}